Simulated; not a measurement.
{"formula": "Ni5PdGa2", "space_group": "Pbam", "property": "magnetic ground state among collinear orders", "method": {"name": "r²SCAN", "program": "dft", "known_error": "On metals of V to Ni other than oxides and halides in our tests, it told rightly whether a magnet has a net moment or is an antiferromagnet in 82 of 96, made strong magnets' net moments 14% too large on average, and gave moments to 13 of 22 that have no magnetic order. Its competing phases and elements may have used any of our builds. Put on one zero, their energies agreed within 0.13 meV per atom in nine of ten, but about one magnetic run in fifty ended in another state."}, "notes": ["The moments are spins alone, and a site's is that within a sphere whose radius is about 0.4 of its atom's shortest bond.", "A label such as Ni1 counts that element's sites, in the structure's order.", "Moments that are too large can reverse the polarisation's sign, as they do in iron.", "In our tests r²SCAN made most magnetic metals' net moments too large, a few by over half. A weak moment can be several times too large, and even a large one may not be real."], "caution": "Some of these results are doubtful; see the notes after them.", "values": {"magnetic_order": "ferromagnetic", "kind_of_order_is_decided_in_this_method": true, "net_moment_μB_per_formula_unit": 1.85, "magnetisation_T": 0.23, "site_moments_μB": {"Ni1": 0.42, "Ni2": 0.43, "Ni3": 0.42, "Pd": 0.08}, "spin_polarisation_at_fermi_level_percent": -61, "list_of_orders": [{"order": "parallel spins", "energy_meV_per_magnetic_atom": 0}, {"order": "spins opposed in none of the Ni2–Ni3 pairs at 2.49 Å, half of the Ni2–Ni2 pairs at 2.56 Å, none of the Ni1–Ni1 pairs at 3.58 Å and none of the Ni3–Ni3 pairs at 3.58 Å (0.4 μB on only 4/5 of the Ni)", "energy_meV_per_magnetic_atom": 21}, {"order": "spins opposed in all of the Ni3–Ni3 pairs at 3.55 Å, none of the Ni1–Ni1 pairs at 3.58 Å and none of the Ni3–Ni3 pairs at 3.58 Å (0.4 μB on only 3/5 of the Ni)", "energy_meV_per_magnetic_atom": 28}]}, "structure": {"cell": {"a": 5.125, "b": 10.227, "c": 3.58}, "sites": [["Ni", "2a", 0, 0, 0], ["Ni", "4g", 0.0066, 0.2456, 0], ["Ni", "4h", 0.2392, 0.8698, 0.5], ["Pd", "2c", 0, 0.5, 0], ["Ga", "4h", 0.2464, 0.1281, 0.5]], "relaxed_in": "r²SCAN", "starting_structure": "a calculated one from the Alexandria database"}, "ground_state": {"method": "r²SCAN", "program": "dft", "energy_above_hull_meV_per_atom": 47}, "notes_on_the_results": {"notes": ["By their coarse meshes of k-points, the list's energies can be several meV off.", "The polarisation is averaged over about 0.1 eV, and is negative since it favours the minority spin.", "This is the lowest state found from 26 collinear starts. The list's distances and energies, per Ni, are from rougher runs with fewer k-points, on the structure relaxed from parallel spins. With the two compared states relaxed and with the full k-points, the best other state lies 20 meV per Ni higher. The list leaves out further states, from +33 up."]}}